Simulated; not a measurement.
{"formula": "La3Mn2N6", "space_group": "I4/mmm", "property": "altermagnetism and spin splitting", "method": {"name": "r²SCAN", "program": "dft", "known_error": "Its classing of a given order agreed with a second analysis for all 137 antiferromagnets in our tests, so it is as sure as the calculated order and structure."}, "notes": ["The remaining notes are on the crystal's structure and ground state.", "r²SCAN can give a metal moments that are too large, or that the real one lacks, and can choose the wrong order."], "values": {"is_altermagnet": false, "largest_spin_moment_within_a_sphere_μB": 2.2}, "structure": {"cell": {"a": 3.858, "c": 20.177}, "sites": [["La", "2a", 0, 0, 0], ["La", "4e", 0, 0, 0.1798], ["Mn", "4e", 0, 0, 0.3951], ["N", "4e", 0, 0, 0.3054], ["N", "8g", 0, 0.5, 0.0868]], "relaxed_in": "r²SCAN", "starting_structure": "a calculated one from the Alexandria database"}, "ground_state": {"method": "r²SCAN", "program": "dft", "energy_above_hull_meV_per_atom": 36, "magnetic_order": "antiferromagnetic"}, "notes_on_the_results": {"notes": ["In the calculated order, spins are parallel out to 3.86 Å, and opposed in all of the Mn–Mn pairs at 4.23 Å and in none at 5.46 Å. The real crystal's pattern can be another.", "It isn't an altermagnet, since an inversion takes one spin's atoms to the other's, which makes the two spins' bands the same at every k-point. None of the orders that were searched is one."]}}